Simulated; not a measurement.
{"formula": "NaY(PO4)F", "space_group": "C2/m", "property": "effective masses", "method": {"name": "r²SCAN without spin–orbit coupling or phonons, as the bare bands' conductivity masses, averaged over each edge's carriers at 300 K", "program": "The DFT code and BoltzTraP2 26.3.1", "known_error": "We have no test on bands as narrow as its holes', whose masses depend strongly on the functional, and whose real carriers often hop as small polarons, while in our tests the electrons' masses of 12 semiconductors were 8% off HSE06's."}, "notes": ["A carrier's mass is the harmonic mean over directions.", "The distance to the next band is the least at one k-point, among the states within 0.1 eV of the edge.", "Coordinates of k are in the reciprocal axes of the conventional cell.", "The remaining notes are on the crystal's structure and ground state.", "The gap in r²SCAN is typically 20 to 30% too narrow, by our tests."], "structure": {"cell": {"a": 8.916, "b": 6.936, "c": 6.472, "beta": 105.99}, "sites": [["Na", "4g", 0, 0.205, 0], ["Y", "4i", 0.2172, 0, 0.6175], ["P", "4i", 0.346, 0, 0.2233], ["O", "4i", 0.2411, 0, 0.992], ["O", "4i", 0.4821, 0, 0.7744], ["O", "8j", 0.1938, 0.3243, 0.6544], ["F", "4i", 0.0192, 0, 0.3096]], "relaxed_in": "r²SCAN", "starting_structure": "a calculated one from the Materials Project"}, "values": {"electron_mass_mₑ": 0.53, "electron_masses_by_direction_mₑ": {"at 6° from the normal to the bc plane": 0.49, "along b": 0.52, "at 6° from c": 0.59}, "electron_density_of_states_mass_mₑ": 0.53, "effective_density_of_conduction_states_at_300_K_per_cm3": 9.6e+18, "conduction_bottom_at": "Γ", "distance_to_the_next_conduction_band_eV": 0.65, "hole_mass_mₑ": 7.8, "hole_masses_by_direction_mₑ": {"at 21° from the normal to the ab plane": 4.1, "along b": 13, "at 10° from [10−1]": 17}, "hole_density_of_states_mass_mₑ": 13, "effective_density_of_valence_states_at_300_K_per_cm3": 1.1e+21, "valence_top_at": "near k = (0.41, 0, 0.35)", "distance_to_the_next_valence_band_eV": 0.0}, "ground_state": {"method": "r²SCAN", "program": "dft", "energy_above_hull_meV_per_atom": 2, "magnetic_order": "none"}, "run_times": {"this_property": ["r²SCAN single point with band energies, 5 runs (16 atoms, 48 k-points): from 7 s (bands at 138 k-points) to 14 s (bands at 320 k-points) on 16 vCPUs (AMD EPYC), summing to 52 s.", "r²SCAN single point with band energies (16 atoms, 48 k-points, bands at 1 k-point): 8 s on 4 vCPUs (AMD EPYC).", "BoltzTraP2, band interpolation and Boltzmann transport (16 atoms, 6 bands, 479 irreducible k-points): 9 s on 4 vCPUs (AMD EPYC).", "Together these used 15 vCPU-minutes."]}}